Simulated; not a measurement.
{"material": "amorphous SiO₂/largely crystalline HfO₂ with an oxide layer of 75% Nb and 25% Ga", "family": "dipole layers between amorphous silica and largely crystalline hafnia", "design": {"dopant": "Ga", "codopant": "Nb", "share": 75}, "added_cations_1e14_per_cm2": {"Ga": 1.81, "Nb": 5.44}, "method": "Learned potentials made this structure. NEP89 quenched the two films, and PET-MAD relaxed them, and then, with every mass set to 25 u, melted the middle of the stack at 5000 K, held it at 3200 K for 4.5 ps, cooled it to 1400 K in 9 ps and then to 100 K, and relaxed it. r²SCAN at 500 eV (PAW, Γ point, dipole correction) then relaxed it for up to 12 steps, towards 0.12 eV/Å. Atoms tagged 0 stayed where the potentials put them, and those tagged 2 moved as one body. The undoped stacks' and crystalline oxides' values were calculated beforehand in the DFT code, with the same PAW files. A threshold shift is the vacuum step of a blank, which is the same stack with a layer of HfO₂, less this stack's.", "check_against_measurements": "This method missed its check: for six elements, differences between mean shifts were 0.32 V off, where 0.25 was allowed and predicting no change gives 0.44. That supports a large change's direction, and not its size. The other quantities are unchecked. No measured shift was compared for Ga. No measured shift was compared for Nb.", "limits": "There is no silicon channel, gate metal or fixed charge, and the layer was put at the interface by hand. The potentials have no explicit long-range electrostatics. PET-MAD's energies favour large dipoles more than r²SCAN's do, so it probably exaggerates differences between layers. The slab's free faces can set its gap. The melt's height is fixed by an assumed volume for each oxide, which the added thickness mostly repeats.", "note": "This is one small glass. Its step scatters from glass to glass by 0.6 to 1.2 V, depending on the layer, so only the mean of many is a prediction. A state's shares are as the DFT code divides it among the atoms, and another division would give other shares.", "zero_of_the_shifts": "The blank only adds HfO₂ to HfO₂, which should shift nothing, yet its vacuum step lies 0.26 ± 0.05 V from that of the stack with no layer, for an unknown cause. So the zero of these shifts is unsure by about that much, and those from the blank were mostly more negative than the measured ones. This layer's mean shift is negative from the blank and positive from the stack with no layer, so the calculation doesn't show which way it moves a threshold.", "threshold_shift_of_all_cells_V": {"mean": -0.053, "standard_error": 0.064, "cells": 125, "mean_from_the_stack_with_no_layer": 0.201}, "r2SCAN": {"vacuum_step_hafnia_less_silica_eV": -2.054, "slab_gap_eV": 3.436, "highest_filled_state_shares": {"O": 0.95, "Si": 0.0, "Hf": 0.04, "Nb": 0.0, "Ga": 0.0}, "lowest_empty_state_shares": {"O": 0.33, "Si": 0.0, "Hf": 0.04, "Nb": 0.63, "Ga": 0.0}, "threshold_shift_V": 0.229, "largest_force_left_eV_per_angstrom": 0.079, "dopants": {"Ga": {"effective_coordination_number": 3.49, "oxygen_bond_angstrom": 1.815, "share_of_its_oxygens_on_Si": 0.5, "share_of_its_oxygens_on_Hf": 0.0}, "Nb": {"effective_coordination_number": 4.49, "oxygen_bond_angstrom": 1.905, "share_of_its_oxygens_on_Si": 0.22, "share_of_its_oxygens_on_Hf": 0.52}}, "Si_O_Si_bridges": 44, "oxygens_on_one_Si": 8, "O_O_bonds": 0}, "structure_from_the_learned_potentials": {"cell_angstrom": [10.5, 10.5, 29.0], "elements": "O Si O O O O O O Si Si O O O Si O O O Si O O Si O O O Si Si O Si Si Si Si O O O O O O Si Si O Si O Si O O O O O Si Si O O O Si O O O Si O O Si O Si O O Si Si O O O O O Hf O O O Hf O O O O O O O O O Hf O Hf O O O O O O O Hf O O O O O Hf O Hf O O O Hf O Hf Hf Hf O O O Hf O Hf Hf O O O Hf Hf O Hf O Hf O O Hf O O O Hf O Hf Hf Hf O Hf O O O O O O O O O Nb Nb Ga Nb Ga O Nb O O O O O O Nb O O Nb O O", "tags": "11000011000111110101000110110001100010001001010111000100100101010110100021211122221122221212212211122111121222221212111121122122212211111212211111111111111111111111111111", "positions_angstrom": [[2.716, 6.161, 13.141], [0.79, 1.083, 9.141], [7.84, 9.416, 5.476], [8.157, 5.403, 7.266], [1.144, 0.239, 5.723], [3.814, 4.537, 5.464], [7.96, 9.38, 9.709], [6.5, 0.996, 9.625], [5.002, 1.686, 5.999], [2.759, 5.348, 6.426], [5.724, 2.92, 5.253], [5.721, 0.299, 14.846], [5.717, 8.975, 10.269], [2.149, 2.078, 14.02], [1.287, 7.929, 14.441], [7.458, 6.869, 10.32], [7.448, 3.324, 8.774], [2.279, 7.722, 13.163], [1.737, 1.59, 7.845], [1.758, 1.726, 12.483], [8.158, 5.497, 5.638], [0.932, 2.723, 5.525], [3.029, 6.828, 5.845], [9.074, 4.933, 9.764], [0.684, 9.235, 11.074], [9.995, 9.21, 8.529], [10.258, 8.478, 9.973], [2.824, 4.612, 12.718], [6.322, 9.556, 6.042], [4.019, 7.942, 6.46], [8.679, 4.283, 8.316], [5.084, 5.701, 9.868], [1.723, 8.153, 11.707], [1.177, 5.092, 6.325], [6.14, 9.698, 7.66], [0.122, 8.522, 5.48], [1.575, 4.195, 11.748], [4.744, 5.787, 8.323], [5.435, 4.437, 5.707], [9.903, 0.354, 8.578], [8.116, 5.534, 10.959], [5.652, 0.36, 5.382], [0.051, 3.935, 6.103], [6.875, 4.528, 11.352], [9.838, 3.474, 7.498], [5.107, 3.128, 9.896], [8.956, 8.503, 7.516], [1.384, 10.477, 10.237], [0.766, 2.767, 11.675], [6.14, 2.381, 8.902], [4.578, 7.365, 7.897], [5.369, 8.294, 5.629], [9.338, 4.465, 5.149], [7.175, 8.375, 10.792], [8.583, 6.984, 5.238], [2.973, 9.179, 6.37], [0.508, 2.36, 10.128], [1.333, 9.26, 6.327], [5.412, 1.902, 7.544], [4.278, 4.402, 12.036], [9.041, 8.372, 5.894], [3.524, 8.758, 13.41], [1.845, 1.586, 6.226], [3.088, 0.921, 14.609], [5.596, 4.886, 7.27], [5.342, 4.421, 10.839], [6.506, 9.958, 9.203], [3.397, 1.702, 5.816], [10.236, 9.655, 12.339], [3.217, 5.222, 8.009], [0.969, 8.95, 7.884], [6.674, 5.241, 5.009], [6.521, 7.774, 23.565], [8.143, 1.342, 14.225], [10.477, 6.035, 23.938], [4.147, 5.961, 20.277], [8.011, 9.699, 18.568], [6.816, 0.99, 18.093], [2.419, 9.531, 23.986], [5.224, 9.523, 23.935], [2.738, 4.276, 22.162], [0.018, 4.287, 21.975], [4.076, 9.484, 20.222], [6.701, 2.62, 20.024], [2.42, 6.026, 23.979], [7.994, 0.777, 22.174], [6.52, 0.774, 23.562], [7.666, 9.528, 23.991], [0.329, 4.296, 19.863], [0.024, 0.778, 21.978], [9.173, 7.477, 14.586], [10.47, 2.538, 23.929], [2.744, 0.776, 22.17], [9.736, 6.265, 16.842], [5.274, 7.768, 21.977], [7.996, 7.781, 22.181], [2.815, 9.631, 18.479], [1.391, 6.21, 19.566], [7.983, 9.963, 16.435], [5.267, 4.273, 21.969], [2.414, 2.53, 23.98], [4.238, 4.059, 18.38], [5.544, 0.857, 19.834], [9.396, 9.585, 20.341], [2.844, 2.426, 18.817], [0.026, 7.792, 21.986], [0.97, 8.444, 17.662], [7.99, 4.282, 22.168], [3.858, 6.025, 22.452], [7.661, 2.528, 23.98], [9.108, 6.031, 22.465], [1.27, 4.28, 23.558], [2.932, 5.691, 18.288], [5.273, 0.77, 21.974], [1.644, 0.818, 18.295], [5.223, 6.019, 23.93], [5.38, 7.85, 19.874], [9.422, 2.532, 20.324], [0.086, 7.847, 19.808], [8.322, 5.936, 18.347], [5.219, 2.526, 23.927], [8.901, 7.888, 18.589], [1.417, 9.419, 19.991], [1.276, 7.781, 23.568], [1.27, 0.78, 23.563], [1.706, 4.032, 18.297], [3.859, 9.527, 22.457], [7.666, 6.024, 23.989], [9.104, 2.531, 22.455], [6.637, 6.164, 19.663], [10.476, 9.539, 23.949], [3.854, 2.527, 22.451], [4.163, 2.493, 20.374], [6.938, 4.209, 17.986], [6.669, 9.648, 20.134], [8.24, 2.526, 18.596], [1.968, 6.19, 16.558], [6.516, 4.275, 23.557], [0.275, 0.735, 19.895], [9.112, 9.531, 22.469], [2.744, 7.779, 22.173], [5.577, 4.36, 19.866], [1.432, 2.483, 20.25], [9.431, 6.011, 20.277], [0.783, 2.07, 14.944], [8.871, 5.939, 12.321], [4.116, 0.786, 18.401], [6.888, 4.981, 14.649], [7.471, 8.608, 12.347], [5.823, 2.704, 15.994], [6.939, 6.442, 16.816], [6.043, 4.493, 16.216], [0.584, 7.308, 16.186], [9.1, 8.495, 13.097], [7.206, 1.009, 15.855], [8.473, 5.82, 14.117], [3.573, 9.277, 16.489], [9.539, 2.653, 14.538], [9.54, 4.452, 14.739], [2.778, 3.589, 14.011], [4.53, 5.699, 16.44], [9.352, 0.783, 18.472], [8.545, 2.419, 16.418], [9.428, 4.21, 18.44], [5.364, 7.517, 16.689], [9.932, 2.779, 12.623], [5.499, 8.233, 15.064], [4.139, 9.84, 14.819], [3.918, 7.59, 18.318], [6.2, 8.574, 18.037]]}, "structure_after_r2SCAN": {"cell_angstrom": [10.5, 10.5, 29.0], "elements": "O Si O O O O O O Si Si O O O Si O O O Si O O Si O O O Si Si O Si Si Si Si O O O O O O Si Si O Si O Si O O O O O Si Si O O O Si O O O Si O O Si O Si O O Si Si O O O O O Hf O O O Hf O O O O O O O O O Hf O Hf O O O O O O O Hf O O O O O Hf O Hf O O O Hf O Hf Hf Hf O O O Hf O Hf Hf O O O Hf Hf O Hf O Hf O O Hf O O O Hf O Hf Hf Hf O Hf O O O O O O O O O Nb Nb Ga Nb Ga O Nb O O O O O O Nb O O Nb O O", "tags": "11000011000111110101000110110001100010001001010111000100100101010110100021211122221122221212212211122111121222221212111121122122212211111212211111111111111111111111111111", "positions_angstrom": [[2.89, 6.234, 13.016], [0.798, 1.1, 9.093], [7.84, 9.416, 5.476], [8.157, 5.403, 7.266], [1.144, 0.239, 5.723], [3.814, 4.537, 5.464], [8.054, 9.401, 9.634], [6.536, 0.984, 9.611], [5.002, 1.686, 5.999], [2.759, 5.348, 6.426], [5.724, 2.92, 5.253], [6.1, 0.421, 14.49], [5.855, 8.98, 10.32], [2.414, 2.076, 13.78], [1.715, 8.212, 14.222], [7.587, 6.897, 10.328], [7.448, 3.324, 8.774], [2.615, 7.826, 12.921], [1.737, 1.59, 7.845], [2.018, 1.804, 12.234], [8.158, 5.497, 5.638], [0.932, 2.723, 5.525], [3.029, 6.828, 5.845], [9.174, 4.94, 9.712], [0.862, 9.281, 10.973], [9.995, 9.21, 8.529], [10.321, 8.511, 9.99], [3.028, 4.681, 12.61], [6.322, 9.556, 6.042], [4.019, 7.942, 6.46], [8.679, 4.283, 8.316], [5.178, 5.702, 9.845], [1.964, 8.21, 11.499], [1.177, 5.092, 6.325], [6.14, 9.698, 7.66], [0.122, 8.522, 5.48], [1.872, 4.278, 11.53], [4.744, 5.787, 8.323], [5.435, 4.437, 5.707], [9.903, 0.354, 8.578], [8.278, 5.562, 10.925], [5.652, 0.36, 5.382], [0.051, 3.935, 6.103], [7.044, 4.557, 11.312], [9.838, 3.474, 7.498], [5.177, 3.128, 9.938], [8.956, 8.503, 7.516], [1.497, 10.518, 10.12], [1.014, 2.88, 11.496], [6.152, 2.367, 8.898], [4.578, 7.365, 7.897], [5.369, 8.294, 5.629], [9.338, 4.465, 5.149], [7.343, 8.409, 10.775], [8.583, 6.984, 5.238], [2.973, 9.179, 6.37], [0.576, 2.42, 10.021], [1.333, 9.26, 6.327], [5.412, 1.902, 7.544], [4.532, 4.471, 12.08], [9.041, 8.372, 5.894], [3.956, 8.759, 13.052], [1.845, 1.586, 6.226], [3.451, 0.945, 14.26], [5.596, 4.886, 7.27], [5.511, 4.445, 10.817], [6.562, 9.949, 9.189], [3.397, 1.702, 5.816], [10.538, 9.767, 12.292], [3.217, 5.222, 8.009], [0.969, 8.95, 7.884], [6.674, 5.241, 5.009], [7.074, 7.913, 23.196], [8.464, 1.571, 13.947], [11.03, 6.174, 23.569], [4.661, 6.068, 19.902], [8.522, 9.825, 18.192], [7.303, 1.104, 17.778], [2.972, 9.67, 23.616], [5.777, 9.662, 23.565], [3.291, 4.415, 21.792], [0.572, 4.426, 21.606], [4.621, 9.628, 19.864], [7.227, 2.73, 19.718], [2.973, 6.164, 23.61], [8.547, 0.916, 21.805], [7.073, 0.913, 23.192], [8.219, 9.667, 23.622], [0.863, 4.435, 19.491], [0.578, 0.917, 21.609], [9.642, 7.554, 14.428], [11.023, 2.678, 23.56], [3.297, 0.915, 21.801], [10.234, 6.38, 16.592], [5.828, 7.907, 21.607], [8.55, 7.92, 21.811], [3.335, 9.762, 18.145], [1.911, 6.344, 19.206], [8.423, 10.11, 16.064], [5.82, 4.412, 21.599], [2.967, 2.669, 23.611], [4.796, 4.205, 17.953], [6.06, 0.967, 19.478], [9.936, 9.726, 19.969], [3.366, 2.559, 18.433], [0.58, 7.931, 21.616], [1.425, 8.604, 17.375], [8.544, 4.421, 21.799], [4.411, 6.164, 22.082], [8.214, 2.666, 23.611], [9.662, 6.17, 22.095], [1.823, 4.419, 23.189], [3.444, 5.833, 17.915], [5.826, 0.909, 21.604], [2.163, 0.947, 17.935], [5.776, 6.158, 23.561], [5.925, 7.978, 19.512], [9.974, 2.647, 19.971], [0.606, 7.987, 19.438], [8.819, 6.052, 18.027], [5.772, 2.665, 23.558], [9.368, 8.013, 18.267], [1.961, 9.557, 19.658], [1.829, 7.92, 23.199], [1.824, 0.919, 23.194], [2.237, 4.174, 17.928], [4.413, 9.666, 22.088], [8.219, 6.163, 23.62], [9.657, 2.67, 22.086], [7.155, 6.296, 19.366], [11.029, 9.678, 23.58], [4.407, 2.666, 22.081], [4.693, 2.655, 19.983], [7.435, 4.323, 17.72], [7.205, 9.766, 19.781], [8.744, 2.637, 18.287], [2.443, 6.383, 16.228], [7.069, 4.414, 23.187], [0.803, 0.868, 19.523], [9.666, 9.67, 22.1], [3.298, 7.918, 21.804], [6.091, 4.473, 19.511], [1.977, 2.625, 19.873], [9.968, 6.144, 19.917], [1.081, 1.95, 14.737], [9.142, 5.968, 12.211], [4.629, 0.903, 18.04], [7.426, 4.939, 14.507], [7.748, 8.689, 12.296], [6.19, 2.788, 15.786], [7.364, 6.535, 16.535], [6.442, 4.577, 16.015], [1.029, 7.473, 15.901], [9.377, 8.632, 13.015], [7.556, 1.142, 15.535], [8.973, 5.869, 14.019], [4.072, 9.356, 16.132], [9.932, 2.785, 14.382], [10.133, 4.58, 14.616], [2.911, 3.636, 13.879], [4.971, 5.879, 16.053], [9.864, 0.908, 18.107], [8.927, 2.547, 16.152], [9.93, 4.317, 18.111], [5.821, 7.666, 16.326], [10.231, 2.961, 12.483], [5.991, 8.353, 14.69], [4.56, 9.901, 14.433], [4.424, 7.73, 17.982], [6.696, 8.713, 17.673]]}, "run_times": ["melt and quench of 2 cells with the learned potential PET-MAD, 64 runs (170 atoms): 2,083 to 6,668 s each on 4 vCPUs (AMD EPYC, Intel Xeon).", "r²SCAN relaxation, 128 runs (170 atoms): 102 to 1,479 s each on 16 vCPUs (AMD EPYC, Intel Xeon).", "HSE06 single point, 4 runs (170 atoms): 487 to 857 s each on 16 vCPUs (AMD EPYC, Intel Xeon)."]}